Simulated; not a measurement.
{"material": "amorphous Al₀.₉Hf₀.₁O₁.₅₅ on monolayer WS₂", "family": "amorphous insulators on monolayer channels", "design": {"channel": "WS2", "host": "Al", "guest": "Hf", "share": 0.1, "nitrogen": 0}, "what": "one periodic stack of amorphous Al₀.₉Hf₀.₁O₁.₅₅ and monolayer WS₂, with two interfaces", "formula": "Al46Hf5W12H8O83S24", "method": "A stack is periodic, with one perfect trigonal prismatic sheet of 12 formula units between the two faces of a film of the insulator. The film was melted and quenched alone by the learned potential PET-MAD, with every mass set to 25 u, and four hydrogens on each face, which extra anions balance (two H₂O in an oxide). Restraints kept it within 21 Å, the anions apart, and each hydrogen on an anion near its face. That potential, with D3's dispersion, laid the sheet on the film and set the stack's height. Then r²SCAN+rVV10 relaxed its atoms for up to about eight steps at Γ, and r²SCAN at one other k-point lined up the sheet and the film's middle by the potentials at their atoms. The insulator's edges are medians over 6 cells of the glass alone, which PET-MAD quenched and r²SCAN relaxed. They are from PBE0 with 1/ε∞ of exact exchange, in one snapshot of PET-MAD's zero-point and 300 K vibrations. The sheet is cut from the 2H crystal, as r²SCAN+rVV10 relaxes that. Its edges are the free sheet's in HSE06, each moved as spin–orbit coupling moves r²SCAN's. The code is our DFT code, but for the crystal, the spin–orbit shifts and the glass's ε∞, which are VASP's.", "check_against_measurements": {"summary": "This method failed its check, against 20 barriers for holes by photoemission on MoS₂ and WS₂ of one or more layers. A change of insulator was 1.31 eV off (root mean square), where 0.5 was allowed and predicting no change gives 1.28. The values were 1.0 eV off, and the worst, one each of TiO₂ and ZnO, 2.5 eV. Three changes of channel on silica were 0.95 eV off, against 0.57. Six conduction edges by internal photoemission were from 0.4 eV too low to 1.4 eV too high. These figures are from before hydrogen was tethered to the anions in the melt. The channel's gap, which the barrier for electrons subtracts, is unchecked, as are the density, the permittivity and the bonds.", "properties": {}}, "caveats": ["The barriers rest on the dipoles of the film's faces, which the potential and the assumed amount of hydrogen set, and the standard errors leave that out. The potential feels no long-range field, and nothing keeps a film unpolarised. So a stack's barriers are for the film's middle, between faces whose own can differ by 2 eV. An insulator that is grown on a sheet may meet it quite differently, and its screening of the sheet's gap isn't included.", "A stack has a gap if r²SCAN gives it over 0.3 eV at its one k-point. The others are averaged in, and the mean is unsound if they are the majority.", "By our own rule, a cell is partly crystallised if its cations' strongest Bragg peak is over half a perfect crystal's. Glassy ones have 0.15 to 0.4 of it, and some lie between.", "The hybrid's gaps of these glasses can miss those of real films by about 2 eV either way. Silica's is 9.9 eV against a measured 8.9 (Afanas'ev and Stesmans, 2000).", "The quick quench leaves defects in some films, such as molecules of water, or silicon with under four anions."], "against_photoemission": "This very pair wasn't compared. In the check's Al₂O₃ on monolayer WS₂, the barrier for holes is 0.32 eV above one group's measured value. This design may miss by another amount.", "this_stack": {"electron_barrier_ev": 2.379, "hole_barrier_ev": 2.638, "r2scan_gap_at_one_k_point_ev": 2.342}, "mean_of_all_stacks": {"electron_barrier_ev": 1.813, "hole_barrier_ev": 3.204, "percent_with_a_gap": 100.0}, "partly_crystallised": false, "strongest_bragg_peak_of_the_cations": 0.212, "closest_pair_across_without_hydrogen": {"atoms": "S–O", "angstrom": 2.99}, "hydrogens_on_no_anion": 0, "oxygens_with_two_or_more_hydrogens": 1, "quench_ps": 14.1, "structure_from_learned_potential": {"lattice_angstrom": [[10.97, 0.0, 0.0], [-5.485, 9.5, 0.0], [0.0, 0.0, 24.606]], "sites_fractional": [["W", 0.1733, 0.6616, 0.0641], ["S", 0.8401, 0.327, 0.9998], ["S", 0.8395, 0.3274, 0.1267], ["W", 0.3389, 0.9949, 0.0639], ["S", 0.0078, 0.6623, 0.9999], ["S", 0.0056, 0.6606, 0.1272], ["W", 0.1726, 0.1608, 0.0644], ["S", 0.8394, 0.8284, 0.0005], ["S", 0.8391, 0.8272, 0.1277], ["W", 0.3387, 0.4943, 0.0641], ["S", 0.0061, 0.1609, 0.0012], ["S", 0.0057, 0.161, 0.128], ["W", 0.5059, 0.8293, 0.0642], ["S", 0.1734, 0.495, 0.0006], ["S", 0.1723, 0.4946, 0.1278], ["W", 0.5046, 0.3263, 0.0628], ["S", 0.1722, 0.9949, 0.0004], ["S", 0.1723, 0.9943, 0.1278], ["W", 0.6736, 0.6624, 0.0635], ["S", 0.338, 0.3276, 0.0004], ["S", 0.3403, 0.3282, 0.1275], ["W", 0.8395, 0.9939, 0.0645], ["S", 0.5061, 0.6621, 0.0008], ["S", 0.5058, 0.6628, 0.1269], ["W", 0.6726, 0.1616, 0.0636], ["S", 0.3399, 0.8282, 0.0006], ["S", 0.3396, 0.8296, 0.1277], ["W", 0.8425, 0.4944, 0.0627], ["S", 0.5057, 0.1605, 0.9998], ["S", 0.5061, 0.1627, 0.1267], ["W", 0.006, 0.828, 0.064], ["S", 0.6733, 0.4949, 1.0], ["S", 0.675, 0.4922, 0.1244], ["W", 0.0066, 0.328, 0.064], ["S", 0.6734, 0.9944, 0.0007], ["S", 0.6733, 0.9966, 0.1275], ["O", 0.8702, 0.4944, 0.5893], ["Al", 0.2129, 0.5473, 0.2893], ["O", 0.6789, 0.1624, 0.754], ["O", 0.6368, 0.0492, 0.4107], ["O", 0.0343, 0.4399, 0.2818], ["Al", 0.1711, 0.7175, 0.3875], ["Al", 0.9393, 0.5827, 0.5292], ["Hf", 0.4881, 0.9686, 0.7546], ["O", 0.4172, 0.6491, 0.5286], ["O", 0.2471, 0.1542, 0.3023], ["O", 0.8672, 0.6953, 0.5161], ["Al", 0.0803, 0.8449, 0.6921], ["O", 0.8095, 0.4283, 0.2415], ["O", 0.2975, 0.4347, 0.2587], ["O", 0.449, 0.1632, 0.7702], ["Al", 0.6997, 0.5008, 0.2603], ["O", 0.8383, 0.4665, 0.4759], ["O", 0.5578, 0.2956, 0.6844], ["Al", 0.7925, 0.1747, 0.7011], ["O", 0.3202, 0.9611, 0.2832], ["O", 0.516, 0.5283, 0.7227], ["O", 0.2187, 0.4043, 0.7635], ["O", 0.9952, 0.6413, 0.3812], ["Al", 0.253, 0.0862, 0.5615], ["O", 0.5885, 0.5581, 0.2264], ["O", 0.6386, 0.0244, 0.589], ["O", 0.371, 0.6042, 0.6752], ["O", 0.6651, 0.8423, 0.2417], ["Al", 0.5124, 0.668, 0.2515], ["O", 0.5917, 0.3381, 0.2917], ["O", 0.2184, 0.9771, 0.728], ["Al", 0.6884, 0.3737, 0.631], ["Al", 0.6218, 0.2927, 0.7515], ["Al", 0.7607, 0.2122, 0.5742], ["Al", 0.9446, 0.8799, 0.5235], ["O", 0.0724, 0.9685, 0.3653], ["O", 0.448, 0.0107, 0.6781], ["Al", 0.3256, 0.4355, 0.7042], ["Hf", 0.3756, 0.4334, 0.5165], ["O", 0.7599, 0.5435, 0.6623], ["O", 0.9419, 0.2443, 0.5924], ["O", 0.6275, 0.2732, 0.5698], ["O", 0.9813, 0.6736, 0.7203], ["Al", 0.9433, 0.5943, 0.652], ["Al", 0.3886, 0.7086, 0.4654], ["O", 0.5744, 0.2, 0.4625], ["Al", 0.1518, 0.2161, 0.7802], ["O", 0.0196, 0.0872, 0.7353], ["O", 0.3634, 0.5099, 0.441], ["O", 0.0677, 0.2202, 0.3245], ["Al", 0.667, 0.0056, 0.2575], ["O", 0.9604, 0.3091, 0.7164], ["O", 0.6898, 0.4612, 0.3946], ["Al", 0.2798, 0.0245, 0.7962], ["O", 0.3652, 0.7762, 0.6057], ["O", 0.0788, 0.5375, 0.6456], ["Al", 0.6938, 0.577, 0.7225], ["O", 0.9842, 0.0326, 0.8786], ["Al", 0.7267, 0.9319, 0.6103], ["O", 0.8221, 0.2051, 0.5039], ["O", 0.3636, 0.2338, 0.5207], ["O", 0.7917, 0.0196, 0.6764], ["Al", 0.8368, 0.6162, 0.3646], ["O", 0.9799, 0.9154, 0.6642], ["O", 0.1996, 0.1119, 0.8252], ["O", 0.1748, 0.3395, 0.6542], ["O", 0.7411, 0.7586, 0.7274], ["Al", 0.9282, 0.5922, 0.7861], ["O", 0.3636, 0.6919, 0.2473], ["Al", 0.7019, 0.2525, 0.2778], ["O", 0.3905, 0.8778, 0.4763], ["O", 0.2546, 0.4807, 0.3518], ["Al", 0.4454, 0.5726, 0.3752], ["Al", 0.3809, 0.1464, 0.6958], ["Al", 0.4652, 0.0328, 0.425], ["O", 0.0263, 0.2331, 0.822], ["Hf", 0.9851, 0.1662, 0.5216], ["O", 0.0936, 0.7693, 0.631], ["Al", 0.916, 0.9058, 0.4045], ["Al", 0.6271, 0.9054, 0.3756], ["Al", 0.0298, 0.3618, 0.6489], ["O", 0.2353, 0.701, 0.325], ["O", 0.5604, 0.6631, 0.3191], ["O", 0.9356, 0.9359, 0.265], ["Al", 0.1847, 0.687, 0.6069], ["O", 0.7784, 0.2927, 0.3472], ["Al", 0.4337, 0.6455, 0.6044], ["O", 0.3453, 0.9141, 0.8111], ["Al", 0.9468, 0.2896, 0.3246], ["O", 0.7949, 0.6547, 0.3], ["O", 0.5405, 0.8305, 0.7461], ["Al", 0.2609, 0.3227, 0.3194], ["O", 0.5088, 0.7505, 0.4099], ["O", 0.7681, 0.2677, 0.6478], ["Al", 0.8699, 0.9318, 0.7131], ["O", 0.997, 0.491, 0.8035], ["O", 0.438, 0.1495, 0.3756], ["O", 0.9482, 0.9928, 0.4677], ["O", 0.1292, 0.6798, 0.537], ["O", 0.7897, 0.9123, 0.3585], ["O", 0.8119, 0.7197, 0.4158], ["O", 0.5467, 0.9164, 0.315], ["O", 0.1142, 0.1323, 0.5722], ["Al", 0.2682, 0.0281, 0.3457], ["Al", 0.5357, 0.3298, 0.3594], ["Al", 0.7746, 0.8153, 0.2928], ["O", 0.4218, 0.3967, 0.3584], ["O", 0.2097, 0.6214, 0.4368], ["Al", 0.4605, 0.9632, 0.6098], ["Al", 0.1694, 0.4415, 0.425], ["Al", 0.5433, 0.2906, 0.5125], ["O", 0.5808, 0.0996, 0.2398], ["O", 0.4124, 0.4738, 0.5926], ["O", 0.6054, 0.7642, 0.6324], ["O", 0.7348, 0.4728, 0.7692], ["Al", 0.2485, 0.8608, 0.5167], ["O", 0.2877, 0.245, 0.718], ["Hf", 0.7817, 0.2784, 0.4301], ["Al", 0.3741, 0.8336, 0.2898], ["Al", 0.548, 0.7056, 0.7045], ["O", 0.8173, 0.1615, 0.2767], ["Al", 0.0474, 0.3757, 0.7831], ["O", 0.987, 0.3325, 0.4035], ["O", 0.8491, 0.945, 0.5621], ["O", 0.1299, 0.9295, 0.5209], ["O", 0.9582, 0.7448, 0.8186], ["O", 0.2798, 0.9052, 0.3934], ["O", 0.2864, 0.1154, 0.6332], ["Hf", 0.1271, 0.1393, 0.6585], ["O", 0.5803, 0.4663, 0.4958], ["Al", 0.7452, 0.568, 0.4625], ["Al", 0.0573, 0.0596, 0.3061], ["O", 0.1517, 0.3385, 0.4907], ["O", 0.3573, 0.9948, 0.5636], ["H", 0.3971, 0.0402, 0.263], ["H", 0.2754, 0.3933, 0.2229], ["H", 0.9109, 0.4591, 0.2511], ["H", 0.5806, 0.5404, 0.1876], ["H", 0.9355, 0.7579, 0.8548], ["H", 0.9833, 0.1184, 0.8581], ["H", 0.9966, 0.058, 0.9165], ["H", 0.1118, 0.0674, 0.853]]}, "structure_after_r2scan": {"lattice_angstrom": [[10.97, 0.0, 0.0], [-5.485, 9.5, 0.0], [0.0, 0.0, 24.606]], "sites_fractional": [["W", 0.1987, 0.6789, 0.0609], ["S", 0.8653, 0.3445, 0.9964], ["S", 0.8655, 0.3446, 0.1242], ["W", 0.3649, 0.0124, 0.0608], ["S", 0.0327, 0.6793, 0.9969], ["S", 0.0316, 0.6777, 0.1247], ["W", 0.1978, 0.1777, 0.0609], ["S", 0.8649, 0.8447, 0.9974], ["S", 0.8644, 0.8441, 0.1252], ["W", 0.3641, 0.5117, 0.0604], ["S", 0.0316, 0.1779, 0.9975], ["S", 0.0317, 0.1786, 0.125], ["W", 0.5311, 0.846, 0.0609], ["S", 0.198, 0.5122, 0.9967], ["S", 0.1977, 0.5112, 0.1246], ["W", 0.5315, 0.3447, 0.0599], ["S", 0.1974, 0.0113, 0.9971], ["S", 0.1982, 0.0115, 0.125], ["W", 0.6983, 0.6788, 0.0608], ["S", 0.3638, 0.3445, 0.9967], ["S", 0.365, 0.345, 0.1241], ["W", 0.8649, 0.0112, 0.0614], ["S", 0.5314, 0.6792, 0.997], ["S", 0.5301, 0.679, 0.124], ["W", 0.6983, 0.1789, 0.0606], ["S", 0.3649, 0.8456, 0.997], ["S", 0.3648, 0.8464, 0.1248], ["W", 0.8665, 0.5113, 0.0602], ["S", 0.5314, 0.1781, 0.9964], ["S", 0.5317, 0.1797, 0.1243], ["W", 0.0313, 0.8448, 0.0612], ["S", 0.6992, 0.5124, 0.9966], ["S", 0.7004, 0.5109, 0.1231], ["W", 0.0315, 0.3448, 0.0606], ["S", 0.6986, 0.0117, 0.9973], ["S", 0.6984, 0.013, 0.1248], ["O", 0.8632, 0.4936, 0.5903], ["Al", 0.2099, 0.5434, 0.29], ["O", 0.6727, 0.1598, 0.7553], ["O", 0.6329, 0.0462, 0.4113], ["O", 0.0313, 0.4362, 0.2821], ["Al", 0.1669, 0.7131, 0.3874], ["Al", 0.934, 0.5814, 0.5303], ["Hf", 0.4819, 0.9663, 0.7561], ["O", 0.4103, 0.6447, 0.5294], ["O", 0.2431, 0.1499, 0.3033], ["O", 0.862, 0.6938, 0.5166], ["Al", 0.0749, 0.8415, 0.6939], ["O", 0.8034, 0.4214, 0.2403], ["O", 0.2912, 0.4293, 0.259], ["O", 0.4421, 0.1618, 0.7714], ["Al", 0.6927, 0.4931, 0.2593], ["O", 0.835, 0.4659, 0.4765], ["O", 0.5513, 0.2926, 0.6855], ["Al", 0.7862, 0.1722, 0.7022], ["O", 0.3132, 0.9554, 0.2843], ["O", 0.5084, 0.525, 0.7243], ["O", 0.2122, 0.4025, 0.7645], ["O", 0.9916, 0.6346, 0.3782], ["Al", 0.2471, 0.0833, 0.5629], ["O", 0.5765, 0.5461, 0.2258], ["O", 0.6329, 0.022, 0.5903], ["O", 0.3645, 0.6006, 0.6756], ["O", 0.6637, 0.8371, 0.2421], ["Al", 0.5098, 0.6646, 0.2524], ["O", 0.586, 0.3306, 0.2912], ["O", 0.2127, 0.9736, 0.7299], ["Al", 0.6825, 0.3716, 0.6321], ["Al", 0.6152, 0.2899, 0.7525], ["Al", 0.7547, 0.2095, 0.5752], ["Al", 0.94, 0.8784, 0.5252], ["O", 0.0689, 0.9657, 0.3672], ["O", 0.4419, 0.0083, 0.6793], ["Al", 0.3186, 0.4324, 0.7051], ["Hf", 0.3703, 0.4303, 0.5175], ["O", 0.7543, 0.5404, 0.6644], ["O", 0.9354, 0.2395, 0.5938], ["O", 0.6223, 0.2711, 0.5707], ["O", 0.9771, 0.6694, 0.7218], ["Al", 0.9372, 0.5912, 0.6533], ["Al", 0.3833, 0.7054, 0.4662], ["O", 0.5691, 0.1967, 0.4636], ["Al", 0.1454, 0.2147, 0.781], ["O", 0.0122, 0.0832, 0.7374], ["O", 0.3585, 0.5058, 0.4418], ["O", 0.0639, 0.2163, 0.3256], ["Al", 0.6659, 0.0005, 0.2583], ["O", 0.9541, 0.3071, 0.7178], ["O", 0.6854, 0.4546, 0.3949], ["Al", 0.2748, 0.0225, 0.7978], ["O", 0.3601, 0.7741, 0.6068], ["O", 0.0723, 0.534, 0.6459], ["Al", 0.6861, 0.5737, 0.7242], ["O", 0.9568, 0.012, 0.8741], ["Al", 0.721, 0.9297, 0.6116], ["O", 0.8171, 0.204, 0.5049], ["O", 0.3582, 0.2312, 0.5224], ["O", 0.7866, 0.0174, 0.6777], ["Al", 0.8316, 0.6084, 0.364], ["O", 0.9734, 0.9114, 0.6661], ["O", 0.1932, 0.1096, 0.8266], ["O", 0.1681, 0.3361, 0.6552], ["O", 0.7338, 0.7554, 0.7293], ["Al", 0.9212, 0.5891, 0.7877], ["O", 0.3619, 0.6889, 0.2469], ["Al", 0.6982, 0.2461, 0.2775], ["O", 0.3866, 0.8749, 0.4773], ["O", 0.2507, 0.4767, 0.3525], ["Al", 0.4413, 0.5684, 0.3762], ["Al", 0.3743, 0.1433, 0.697], ["Al", 0.461, 0.0292, 0.4264], ["O", 0.0212, 0.2319, 0.8237], ["Hf", 0.9782, 0.1628, 0.5225], ["O", 0.0884, 0.767, 0.6326], ["Al", 0.9116, 0.9011, 0.4057], ["Al", 0.6229, 0.902, 0.3767], ["Al", 0.0232, 0.3586, 0.6501], ["O", 0.2361, 0.698, 0.3258], ["O", 0.5559, 0.6587, 0.3198], ["O", 0.9332, 0.9289, 0.2671], ["Al", 0.1794, 0.6848, 0.6083], ["O", 0.7744, 0.2899, 0.347], ["Al", 0.4285, 0.6424, 0.6051], ["O", 0.3419, 0.914, 0.8138], ["Al", 0.9431, 0.2867, 0.3256], ["O", 0.7866, 0.6461, 0.2993], ["O", 0.5337, 0.8286, 0.7461], ["Al", 0.2567, 0.3185, 0.3204], ["O", 0.5039, 0.7466, 0.4106], ["O", 0.7632, 0.2663, 0.6489], ["Al", 0.8631, 0.9283, 0.7149], ["O", 0.9908, 0.4887, 0.8061], ["O", 0.4336, 0.1452, 0.3765], ["O", 0.9415, 0.9885, 0.4686], ["O", 0.1243, 0.6783, 0.5382], ["O", 0.7849, 0.9071, 0.3596], ["O", 0.8096, 0.7139, 0.4151], ["O", 0.5443, 0.9122, 0.3153], ["O", 0.1068, 0.1273, 0.5733], ["Al", 0.2635, 0.024, 0.3472], ["Al", 0.5311, 0.3246, 0.3593], ["Al", 0.7713, 0.8098, 0.2942], ["O", 0.4182, 0.3928, 0.3587], ["O", 0.2049, 0.6177, 0.4373], ["Al", 0.4547, 0.9608, 0.611], ["Al", 0.1647, 0.4373, 0.4261], ["Al", 0.5375, 0.2874, 0.5134], ["O", 0.5794, 0.0925, 0.2385], ["O", 0.4089, 0.4712, 0.5936], ["O", 0.6002, 0.7615, 0.6335], ["O", 0.7273, 0.4698, 0.7711], ["Al", 0.2442, 0.8588, 0.5174], ["O", 0.2799, 0.2413, 0.7191], ["Hf", 0.7766, 0.2766, 0.4304], ["Al", 0.3721, 0.8311, 0.2896], ["Al", 0.5411, 0.7023, 0.7052], ["O", 0.8147, 0.1564, 0.2779], ["Al", 0.0412, 0.3738, 0.7846], ["O", 0.9823, 0.3282, 0.4042], ["O", 0.8422, 0.9421, 0.5632], ["O", 0.1253, 0.9277, 0.5215], ["O", 0.953, 0.7426, 0.8197], ["O", 0.274, 0.9005, 0.3945], ["O", 0.2784, 0.1109, 0.6347], ["Hf", 0.1193, 0.1356, 0.6597], ["O", 0.5752, 0.463, 0.4958], ["Al", 0.7408, 0.5651, 0.4631], ["Al", 0.0535, 0.0557, 0.3076], ["O", 0.146, 0.3347, 0.4918], ["O", 0.3525, 0.993, 0.5644], ["H", 0.3821, 0.0352, 0.2626], ["H", 0.2591, 0.3856, 0.2239], ["H", 0.9049, 0.4544, 0.2495], ["H", 0.5266, 0.4905, 0.1943], ["H", 0.9162, 0.7625, 0.8515], ["H", 0.9657, 0.1036, 0.8561], ["H", 0.9412, 0.0177, 0.9124], ["H", 0.1053, 0.0607, 0.851]]}, "definitions": "The barrier for holes is the channel's valence edge less the insulator's, and that for electrons is the insulator's conduction edge less the channel's. By our own rule, the glass's valence edge passes over one filled level for every 20 anions, which in oxides usually puts it 0.2 to 0.7 eV under the highest, and with nitrogen can put it further. Its conduction edge passes over up to as many empty levels that are spread over fewer than ten atoms.", "run_times": ["r²SCAN and HSE06 on the channel in our DFT code, 2 runs (3 to 12 atoms): 22 to 28 s each on 16 vCPUs (AMD EPYC, Intel Xeon).", "melt, quench and vibrations of the glass with PET-MAD, 6 runs (120 atoms): 1,011 to 3,952 s each on 4 vCPUs (AMD EPYC, Intel Xeon).", "r²SCAN relaxation of the glass in our DFT code, 6 runs (120 atoms): 106 to 282 s each on 16 vCPUs (AMD EPYC, Intel Xeon).", "levels of the glass in our DFT code, once with HSE06 and twice with dielectric-dependent PBE0, 6 runs (120 atoms): 231 to 403 s each on 16 vCPUs (AMD EPYC, Intel Xeon).", "melt and quench of the film with PET-MAD, 16 runs (142 atoms): 1,057 to 2,315 s each on 4 vCPUs (AMD EPYC, Intel Xeon).", "relaxation of the sheet on the film with PET-MAD and D3, 16 runs (178 atoms): 296 to 749 s each on 4 vCPUs (AMD EPYC, Intel Xeon).", "r²SCAN+rVV10 relaxation of the stack in our DFT code, 16 runs (178 atoms): 71 to 181 s each on 16 vCPUs (AMD EPYC, Intel Xeon)."]}